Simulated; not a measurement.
{"formula": "Cs2VO(P2O7)", "space_group": "Pnma", "property": "band gap", "method": {"name": "HSE06, without phonons or spin–orbit coupling", "program": "dft", "known_error": "In our tests on seven magnetic oxides of Ti or V, HSE06's gap was 0.9 to 2.2 eV wider than the measured one."}, "notes": ["Excitations within a partly filled d shell can absorb light far below this gap.", "The remaining notes are on the crystal's structure and ground state.", "r²SCAN+U can choose the wrong magnetic order, or give one to a crystal that really has none.", "A U can give moments to a compound with one d electron that really has none, as it does the metal SrVO₃, and VO₂, whose ions really pair."], "caution": "The crystal's structure or ground state is in some doubt; see the notes after the results.", "values": {"band_gap_eV": 4.4, "gap_type": "direct", "valence_top_at": "Γ", "conduction_bottom_at": "Γ", "least_direct_gap_eV": 4.4, "sizes_of_the_largest_moments_within_atomic_spheres_μB": {"V": 0.7}}, "structure": {"cell": {"a": 13.402, "b": 7.264, "c": 9.542}, "sites": [["Cs", "4c", 0.0946, 0.25, 0.1277], ["Cs", "4c", 0.3997, 0.25, 0.914], ["V", "4c", 0.2879, 0.25, 0.4805], ["P", "8d", 0.1592, 0.0468, 0.7284], ["O", "4c", 0.1636, 0.25, 0.7996], ["O", "4c", 0.3994, 0.25, 0.5396], ["O", "8d", 0.0538, 0.5127, 0.711], ["O", "8d", 0.2154, 0.0631, 0.5882], ["O", "8d", 0.2233, 0.566, 0.8292]], "relaxed_in": "r²SCAN+U (U = 1 eV on V)", "starting_structure": "a measured one from the Crystallography Open Database"}, "ground_state": {"method": "r²SCAN+U", "program": "dft", "energy_above_hull_meV_per_atom": 0, "band_gap_eV": 2.69, "magnetic_order": "ferromagnetic", "kind_of_order_is_decided_in_this_method": false}, "notes_on_the_results": {"notes": ["Both edges belong to the majority spin.", "The remaining notes are on the crystal's structure and ground state.", "The magnetic order is undecided, since the lowest states are too close to rank with confidence."]}, "run_times": {"this_property": ["HSE06 single point with band energies (52 atoms, 8 k-points, bands at 4 k-points, spin-polarised): 91 s on 32 vCPUs (AMD EPYC)."]}}